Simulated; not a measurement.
{"formula": "Cr2Se3", "space_group": "P-1", "property": "relaxed structure and formation energy", "method": {"name": "r²SCAN", "program": "dft", "known_error": "On magnetic metals in our tests, it missed measured formation enthalpies by 0.08 eV per atom and volumes by 2% on average. Its competing phases and elements may have used any of our builds. Put on one zero, their energies agreed within 0.13 meV per atom in nine of ten, but about one magnetic run in fifty ended in another state."}, "notes": ["A learned potential took the relaxation's first steps, and DFT finished it. No distortion of lower symmetry was looked for, except any that an order of spins or orbitals brings, so the crystal may be unstable against one.", "The hull is built from a list of measured and predicted phases of these elements, in the same method. Most of those were relaxed by a learned potential and then loosely by DFT, which in a few left the potential's cell as it was.", "In our tests the cohesive energies of 22 transition metals missed by 0.4 eV per atom on average, and a compound carries its elements' errors in proportion.", "The states at the Fermi level are averaged over about 0.1 eV.", "A label such as Cr1 counts that element's sites, in the structure's order.", "The formation energy is relative to antiferromagnetic bcc Cr and trigonal Se.", "Without a U, r²SCAN can turn an insulating sulfide or selenide with moments into a metal, as r²SCAN did GaV₄S₈ in our tests, though most such metals had no gap in HSE06 either.", "r²SCAN can give a metal moments that are too large, or that the real one lacks, and can choose the wrong order.", "r²SCAN's large moments on Cr made several metals' volumes over 5% too large in our tests."], "structure": {"cell": {"a": 6.913, "b": 7.306, "c": 8.624, "alpha": 90.61, "beta": 104, "gamma": 105.01}, "sites": [["Cr", "2i", 0.0106, 0.2593, 0.4823], ["Cr", "2i", 0.3103, 0.0658, 0.8412], ["Cr", "2i", 0.3231, 0.5928, 0.8271], ["Cr", "2i", 0.3294, 0.8269, 0.325], ["Se", "2i", 0.0508, 0.7584, 0.8111], ["Se", "2i", 0.0575, 0.2688, 0.7911], ["Se", "2i", 0.2752, 0.0624, 0.5291], ["Se", "2i", 0.271, 0.5745, 0.5262], ["Se", "2i", 0.3984, 0.0942, 0.1403], ["Se", "2i", 0.4118, 0.6108, 0.1331]], "relaxed_in": "r²SCAN", "before_relaxation": {"source": "a calculated one from the Alexandria database", "space_group": "P-1", "cell": {"a": 6.89, "b": 7.319, "c": 8.632, "alpha": 90.67, "beta": 103.88, "gamma": 104.86}, "sites": [["Cr", "2i", 0.0087, 0.2603, 0.4806], ["Cr", "2i", 0.3097, 0.0641, 0.8402], ["Cr", "2i", 0.3223, 0.5942, 0.8264], ["Cr", "2i", 0.3305, 0.827, 0.3252], ["Se", "2i", 0.0479, 0.7584, 0.8124], ["Se", "2i", 0.0583, 0.2692, 0.791], ["Se", "2i", 0.2741, 0.0626, 0.529], ["Se", "2i", 0.2744, 0.5729, 0.5263], ["Se", "2i", 0.3962, 0.0957, 0.1398], ["Se", "2i", 0.4119, 0.6103, 0.1323]]}}, "values": {"formation_energy_eV_per_atom": -0.822, "energy_above_hull_meV_per_atom": 12, "cohesive_energy_eV_per_atom": 3.73, "band_gap_eV": 0.0, "states_at_fermi_level_per_eV_per_atom": 0.15, "unenhanced_sommerfeld_coefficient_mJ_per_K2_per_mol_of_atoms": 0.36, "density_g_per_cm3": 5.56, "volume_Å3_per_atom": 20.35, "magnetic_order": "ferromagnetic", "kind_of_order_is_decided_in_this_method": true, "net_moment_μB_per_formula_unit": 6.0, "dimensions_of_bonding": 3, "is_polar": false, "nearest_neighbours_Å": {"Cr–Se": 2.45}, "neighbours": {"Cr1, Cr2 and Cr3": "6 Se at 2.45 to 2.64 Å [CrSe₆ octahedron, angles 83 to 98°]", "Cr4": "6 Se at 2.52 to 2.62 Å [CrSe₆ octahedron, angles 87 to 96°]", "Se1": "3 Cr (1 at 2.45, 1 at 2.46 and 1 at 2.47 Å)", "Se2, Se4 and Se5": "4 Cr at 2.49 to 2.60 Å", "Se3": "5 Cr at 2.57 to 2.64 Å", "Se6": "4 Cr at 2.53 to 2.61 Å"}, "shortest_distances_of_other_pairs_Å": {"Cr–Cr": 3.1}, "lowest_mixture_of_other_formulas": [{"formula": "Cr5Se8", "space_group": "C2/m", "share_of_atoms": 0.65, "formation_energy_eV_per_atom": -0.798, "structure_is_from": "the Materials Project"}, {"formula": "Cr3Se4", "space_group": "C2/m", "share_of_atoms": 0.35, "formation_energy_eV_per_atom": -0.826, "structure_is_from": "the Materials Project"}], "energy_above_that_mixture_meV_per_atom": -15}, "measured": ["Measured on Cr2Se3 (phase not stated): cohesive energy 3.47 eV per atom (heats of formation).", "Measured on Cr2Se3 (M (monoclinic, I2/m), C2/m): density 5.8 g/cm³.", "Measured on Cr2Se3 (M (monoclinic, I2/m), C2/m): density 5.84 g/cm³ (X-ray density).", "Measured on Cr2Se3 (γ): formation enthalpy -246.7 kJ/mol (298 K).", "Measured on Cr2Se3 (phase not stated): formation enthalpy -268 kJ/mol (derived from transport rate data, chemical transport rates).", "Measured on Cr2Se3 (γ): formation enthalpy -246.7 kJ/mol, or -0.51138 eV/atom (298 K).", "Measured on Cr2Se3 (R-3): volume 19.49 Å³/atom (diffraction)."], "notes_on_the_results": {"notes": ["Through its 6 Se, each Cr shares faces with 0 to 2 Cr, edges with 1 to 6 Cr, and corners with 3 to 12 Cr (Cr–Se–Cr 127 to 133°).", "The crystal lies 12 meV per atom above another structure of this formula, a measured one (COD 1527062) in space group R-3. That structure has a formation energy of −0.834 eV per atom and 20.4 Å³ per atom, and is listed with 10 atoms in its primitive cell. On its own mesh of k-points, that structure's gap is zero in r²SCAN (a full calculation may find another magnetic order, and a gap that differs by about 1 eV).", "It has no gap, as the valence and conduction bands overlap, by at least 0.25 eV."]}, "run_times": {"relaxation_and_ground_state": ["The learned potential PET-OMat, first guess at the structure, which DFT may not use (20 atoms): 8 s on 4 vCPUs (Intel Xeon).", "r²SCAN single point, 56 runs (spin-polarised): from 15 s (20 atoms, 24 k-points) to 5.5 min (80 atoms, 80 k-points) on 16 vCPUs, summing to 66 min.", "r²SCAN relaxation, 7 runs (spin-polarised): from 85 s (40 atoms, 24 k-points, 6 steps) to 3.3 min (80 atoms, 18 k-points, 6 steps) on 16 vCPUs (Intel Xeon), summing to 16 min.", "r²SCAN single point with band energies, 4 runs (20 atoms, 320 k-points, spin-polarised): from 1.9 min (bands at 7 k-points) to 4.8 min (bands at 304 k-points) on 16 vCPUs (Intel Xeon), summing to 11 min.", "Together these used 25 vCPU-hours."]}}